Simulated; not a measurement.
{"property": "migration barrier of a dopant or an impurity", "host": "Si", "host_structure": "diamond-cubic", "guest": "Fe", "defect": "interstitial Fe", "charge": 1, "unpaired_electrons": 3, "choice_of_charge": "A rough first look in r²SCAN tried the charges +2, +1 and 0. This one was taken as the lowest of those over part of the gap. It needn't be the stable one at a given Fermi level.", "definition": "The highest point of the lowest path that was found on which the guest can travel without end in at least one direction, counted from the defect's lowest form (a form is a relaxed local minimum), at a fixed charge and spin. As for diffusion in equilibrium, the path needn't pass through that form, though a guest that starts there has to get out of it first. The guest may take a host atom's site while that atom stays beside it (within 3.3 Å for the lowest form, unless the path has a lower one, and about 4.7 Å on the way, or 0.3 Å more in the larger cell). It leaves out the energy to form the defect, and any trapping at others.", "method": "Plane-wave PAW DFT in our DFT code, on the host's r²SCAN lattice, with the supercell fixed and all atoms free. Forms were relaxed from many starts and joined by climbing-image elastic bands, in r²SCAN at 420 eV, in 64 sites with 2×2×2 k-points. The search then went on from its low forms and hops in 216 sites with one mean-value k-point. In all it took 82 relaxations and 34 bands in r²SCAN. r²SCAN's barrier is from single points on the deciding structures, at 520 eV with 2×2×2 k-points. HSE06's adds to each of those the change from r²SCAN to HSE06 in the 64-site cell, where both relaxed the forms and the bands. HSE06 had no search of its own. The number of unpaired electrons was held, and a path on which it changes could be lower. A charged cell has a uniform background, and no correction, which would nearly cancel in a barrier. There is no zero-point, thermal, spin–orbit or added dispersion term.", "known_errors": "Against measured barriers of interstitials, r²SCAN missed 13 in covalent semiconductors, mostly silicon, by 0.11 eV on average (at worst 0.75 too low); 5 of H, Li and He in TiO₂, SnO₂ and In₂O₃ by 0.42 eV on average (at worst 1.15 too low); and 10 loosely measured ones, most in nitrides, by 0.43 eV on average (at worst 1.15 too low). HSE06 did about as well. None was of a halogen or in HfO₂, ZrO₂ or Al₂O₃, and a measured barrier can include trapping or be along a harder direction. The search can miss a lower form or path. A second one, with other random starts and twice the effort, moved 3 of 97 barriers by over 0.1 eV. VASP, on the same structures, came within 0.02 eV of 18 r²SCAN barriers of closed-shell defects in hosts with a gap, on average, and 0.11 at worst.", "doubts": ["Some of these results are doubtful; see the notes after them."], "migration_barrier_eV": {"r2SCAN": 0.6, "HSE06": 0.62}, "r2SCAN_barrier_is_for_travel": "in all three dimensions", "directions": {"about": "These are r²SCAN's as relaxed, and those by extent count from form A. Directions and planes are in the conventional cell, and stand for their equivalents, which together may span more dimensions than one path does. All but the lowest had a lighter search, and so are upper bounds.", "r2SCAN_barriers_by_extent_of_travel_eV": {"in all three dimensions": 0.6}}, "path": {"about": "Structures and energies here are r²SCAN's as relaxed, before the final single points, and energies count from form A. A letter stands for all of a form's copies by symmetry, and a hop may be taken either way. Up to five of the lowest forms are listed, with those on the path. Other atoms than those named may lie well off their sites.", "forms": {"A": {"r2SCAN_energy_eV": 0.0, "is": "Fe between the sites. Nearest to the guest are 10 Si at 2.41 to 2.84 Å."}, "B": {"r2SCAN_energy_eV": 0.4, "is": "Fe between the sites. Nearest to the guest are 6 Si at 2.34 Å."}}, "hops": [{"hop": 1, "between": ["A", "A"], "largest_moves": "Fe by 2.3 Å", "r2SCAN_energies_along_it_eV": [0.02, 0.32, 0.41, 0.6, 0.25, 0.02], "is_the_highest": true, "its_moments_or_occupations_change_on_the_way": true}], "a_sequence_of_hops_that_repeats": [1], "at_the_highest_saddle": "Nearest to the guest are 6 Si at 2.30 to 2.47 Å."}, "r2SCAN_as_relaxed_by_sites_in_the_supercell_eV": {"64": 0.61, "216": 0.6, "64, for the larger cell's form and saddle": 0.61}, "structures": {"about": "The cells are the host's r²SCAN ones. The atoms are those within 4.5 Å of the guest, in Å from it, as r²SCAN relaxed them. The saddle needn't lie beside the lowest form.", "space_group": "Fd-3m (227)", "conventional_cell_ang": [[5.444, 0.0, 0.0], [0.0, 5.444, 0.0], [0.0, 0.0, 5.444]], "supercell_ang": [[0.0, -16.332, 0.0], [-16.332, 0.0, 0.0], [0.0, 0.0, -16.332]], "lowest_form": ["Fe 0.00 0.00 0.00", "Si 1.29 -1.44 -1.43", "Si 1.30 1.43 1.44", "Si -1.46 1.36 -1.37", "Si -1.46 -1.38 1.37", "Si 2.61 0.00 0.01", "Si -0.07 2.74 0.02", "Si -0.07 -0.02 -2.75", "Si -0.07 0.01 2.75", "Si -0.07 -2.76 -0.01", "Si -2.84 -0.01 0.00", "Si 3.98 1.35 -1.36", "Si 3.98 -1.37 1.36", "Si 1.29 4.08 -1.37", "Si 1.29 1.36 -4.08"], "highest_saddle": ["Fe 0.00 0.00 0.00", "Si 1.88 -0.88 -0.98", "Si -0.96 1.95 -0.93", "Si 0.39 -2.29 0.47", "Si -1.04 -0.91 1.95", "Si 0.38 0.48 -2.34", "Si -2.38 0.48 0.48", "Si 1.72 1.84 1.81", "Si 3.14 0.51 0.45", "Si 0.38 0.49 3.21", "Si 0.40 3.27 0.46", "Si -0.99 -3.60 -0.91", "Si -1.00 -0.88 -3.66", "Si -3.71 -0.88 -0.92", "Si -2.34 -2.23 -2.27", "Si 1.77 -3.61 1.83", "Si 1.77 1.87 -3.64"]}, "notes_on_the_results": {"doubts": ["The lowest form's or the saddle's largest moves, in the smaller cell and then in HSE06, add up to over 0.8 Å, so HSE06's value is less sure."]}, "warnings_in_any_run_including_those_set_aside": {"cutoff_below_recommended": "The cutoff of 420 eV is below the recommended 500 eV.", "changed_orbitals": "An atom's p, d or f electrons moved to other orbitals or atoms between two SCF runs.", "neb_electronic_states": "The barrier may be based on energies from two different electronic states.", "neb_end_point": "The last end point has a residual force of 0.131 eV/Å, so the barrier from this end point is underestimated."}, "run_times": ["a first look at one charge, with several r²SCAN relaxations side by side, in our DFT code (65 atoms): 568 s on 16 vCPUs (AMD EPYC).", "a stretch of the search, which is many r²SCAN relaxations and elastic bands, in our DFT code, 7 runs (65 to 217 atoms): 3,603 to 9,408 s each on 16 vCPUs (AMD EPYC).", "r²SCAN single point, in our DFT code, 4 runs (65 atoms): 33 to 62 s each on 16 vCPUs (AMD EPYC).", "a stretch of the search, which is many r²SCAN relaxations and elastic bands, in our DFT code (217 atoms): 3,681 s on 32 vCPUs (AMD EPYC).", "r²SCAN single point, at the higher cutoff and on the finer mesh, in our DFT code, 2 runs (217 atoms): 258 to 623 s each on 16 vCPUs (AMD EPYC).", "relaxations in r²SCAN and then in HSE06, in our DFT code (65 atoms): 467 s on 16 vCPUs (AMD EPYC).", "elastic bands in r²SCAN and then in HSE06, with their ends' relaxations, in our DFT code (65 atoms): 2,858 s on 16 vCPUs (AMD EPYC).", "elastic bands in r²SCAN and then in HSE06, with their ends' relaxations, in our DFT code (65 atoms): 2,626 s on 32 vCPUs (AMD EPYC).", "HSE06 single point, in our DFT code (65 atoms): 323 s on 16 vCPUs (AMD EPYC)."]}